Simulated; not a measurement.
{"formula": "Ta2Zn3Ge", "space_group": "P6_3/mmc", "property": "plasma frequency and Fermi velocity", "method": {"name": "r²SCAN", "program": "The DFT code and BoltzTraP2 26.3.1", "known_error": "In our tests on 28 metals, its plasma frequencies missed the measured ones by 13% in the median and were mostly too high, most of all in the magnets Fe and FeSn, at 1.7 and 2.6 times the measured."}, "notes": ["BoltzTraP2 interpolated the bands from 240 irreducible k-points. The sums over the Fermi surface are at 300 K, without spin–orbit coupling. The plasma frequency is Drude's, unscreened. All electrons are taken to have one mean free path λ, which isn't calculated. Correlations that make electrons heavier are left out."], "structure": {"cell": {"a": 4.91, "c": 8.437}, "sites": [["Ta", "4f", "1/3", "2/3", 0.0624], ["Zn", "6h", 0.8276, 0.6552, 0.25], ["Ge", "2a", 0, 0, 0]], "relaxed_in": "r²SCAN", "starting_structure": "a calculated one from the Alexandria database"}, "values": {"plasma_frequency_eV": 3.43, "rms_fermi_velocity_1e5_m_per_s": 5.21, "resistivity_times_mean_free_path_1e-16_ohm_m2": 23.1, "lowest_plasma_frequency_eV": 2.96, "highest_plasma_frequency_eV": 4.22, "resistivity_times_mean_free_path_along_best_axis_1e-16_ohm_m2": 16.1, "resistivity_times_mean_free_path_along_worst_axis_1e-16_ohm_m2": 29.6}, "ground_state": {"method": "r²SCAN", "program": "dft", "energy_above_hull_meV_per_atom": 60, "magnetic_order": "none"}, "notes_on_the_results": {"notes": ["The plasma frequency is 2.96 eV in the ab plane and 4.22 along c, with a root mean square of 3.43. On their own k-mesh, these sums have 0.24 states per eV and atom at the Fermi level.", "The resistivity times λ is 29.6 × 10⁻¹⁶ Ω m² in the ab plane and 16.1 along c, with a harmonic mean of 23.1."]}, "run_times": {"this_property": ["r²SCAN single point with band energies (12 atoms, 320 k-points, bands at 56 k-points): 22 s on 4 vCPUs (Intel Xeon).", "r²SCAN single point with band energies, 4 runs (12 atoms, 320 k-points): from 8 s (bands at 240 k-points) to 52 s (bands at 320 k-points) on 16 vCPUs, summing to 99 s.", "BoltzTraP2, band interpolation and Boltzmann transport, 3 runs (12 atoms, 4 bands): from 4 s (56 irreducible k-points) to 7 s (240 irreducible k-points) on 4 vCPUs (AMD EPYC), summing to 16 s.", "Together these used 29 vCPU-minutes."]}}